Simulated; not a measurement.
{"formula": "AgH3C5O3S", "space_group": "P-1", "property": "elastic stiffness", "method": {"name": "r²SCAN, from the stresses under strains of about 1% with the atoms relaxed, at 0 K", "program": "dft", "known_error": "In our tests of r²SCAN on semiconductors and insulators without moments, the bulk modulus was typically 6% from the measured one (167 crystals), and the shear modulus 4%, mostly too high (57)."}, "notes": ["The constants are the independent ones, in Voigt's notation, with x along a and y in the plane of a and b.", "The first three moduli are a polycrystal's, as Hill's means of Reuss's and Voigt's bounds, and they give the sound speeds and the Debye temperature. The hydrostatic bulk modulus is a single crystal's, in the limit of zero pressure. The minimum conductivity is Cahill's estimate of what vibrations alone would carry in the same solid fully disordered, at high temperature, and isn't the crystal's.", "Cahill's estimate counts every atom, as if the stiff vibrations within a molecule carried heat like the rest, so it may be far too high.", "An elastically stable crystal can still have unstable vibrations.", "The remaining notes are on the crystal's structure and ground state.", "r²SCAN puts Cu's and Ag's filled d levels too high, so such a compound's gap is typically 0.6 to 1.1 eV too narrow, and can close."], "caution": "Some of these results are doubtful; see the notes after them.", "values": {"bulk_modulus_GPa": 20.4, "shear_modulus_GPa": 8.8, "young_modulus_GPa": 23.2, "poisson_ratio": 0.31, "elastically_stable": true, "elastic_constants_GPa": {"C11": 24.0, "C12": 12.3, "C13": 19.8, "C22": 40.2, "C23": 21.6, "C33": 58.0, "C44": 15.6, "C55": 12.6, "C66": 4.0, "C14": -0.6, "C15": 5.0, "C16": 2.8, "C24": -11.6, "C25": 2.1, "C26": 2.4, "C34": -10.4, "C35": 14.1, "C36": 2.6, "C45": 0.0, "C46": 0.6, "C56": 0.2}, "density_g_per_cm3": 2.9, "hydrostatic_bulk_modulus_GPa": 15.2, "bulk_modulus_bounds_GPa": [15.2, 25.5], "shear_modulus_bounds_GPa": [6.7, 11.0], "universal_anisotropy_index": 3.9, "bulk_over_shear_modulus": 2.3, "young_moduli_along_x_y_z_GPa": [14.6, 24.5, 25.6], "linear_compressibilities_along_x_y_z_per_TPa": [33.5, 19.8, 12.4], "longitudinal_sound_speed_km_per_s": 3.33, "transverse_sound_speed_km_per_s": 1.75, "mean_sound_speed_km_per_s": 1.95, "debye_temperature_K": 261, "minimum_lattice_thermal_conductivity_W_per_m_K": 0.76}, "structure": {"cell": {"a": 5.16, "b": 7.613, "c": 7.702, "alpha": 94.37, "beta": 106.73, "gamma": 94}, "sites": [["Ag", "2i", 0.205, 0.2636, 0.4026], ["H", "2i", 0.3083, 0.4316, 0.9767], ["H", "2i", 0.4026, 0.7066, 0.763], ["H", "2i", 0.4575, -0.0069, 0.2986], ["C", "2i", 0.0156, 0.2096, 0.8893], ["C", "2i", 0.0781, 0.9619, 0.0782], ["C", "2i", 0.2453, 0.3016, 1.0053], ["C", "2i", 0.3219, 0.0576, 0.1932], ["C", "2i", 0.4027, 0.2258, 0.1576], ["O", "2i", -0.0045, 0.5224, 0.3002], ["O", "2i", 0.1302, 0.8173, 0.4638], ["O", "2i", 0.432, 0.6797, 0.3145], ["S", "2i", 0.1493, 0.6937, 0.3122]], "relaxed_in": "r²SCAN", "starting_structure": "a measured one from the Crystallography Open Database"}, "ground_state": {"method": "r²SCAN", "program": "dft", "energy_above_hull_meV_per_atom": 251, "magnetic_order": "none"}, "notes_on_the_results": {"notes": ["The crystal is so anisotropic that its polycrystal's moduli are only a rough guide."]}, "run_times": {"this_property": ["r²SCAN relaxation in a fixed cell for the elastic constants, 13 runs (26 atoms, 72 k-points): from 14 s (2 steps) to 33 s (7 steps) on 16 vCPUs (AMD EPYC), summing to 5.8 min."]}}